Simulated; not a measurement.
{"formula": "CoCuSb", "space_group": "P4/nmm", "property": "optical response and colour of a metal", "method": {"name": "r²SCAN", "program": "dft", "known_error": "In our tests on 21 metals, its reflectance near 633 nm missed the measured one by 4 percentage points in the median, but by 19 to 28 in copper, TiN and AuAl₂, and in an earlier test by 38 in VN."}, "notes": ["The spectrum is that of independent particles, without local fields or spin–orbit coupling. The free electrons' damping isn't calculated, but taken as 0.1 eV. The transitions between bands are smeared by 0.1 eV, and their lifetimes, which would smooth peaks and dips, are left out.", "A reflectance is a flat surface's at normal incidence, and the colour is that of its mirror reflection in daylight. They and ε are means over polarisations. The film is free-standing and has that mean ε, and the sunlight is AM1.5G. The sphere is far smaller than the wavelength, and a value for a range is a mean over photon energy. The dip is the lowest clear local minimum from 390 to 750 nm, and its place is only rough.", "r²SCAN puts the filled d bands of Cu too high, so any transitions from them begin too low, in a true metal by some tenths of an eV. These are the figures of the magnetic order that is given, and can change much with that order. The plasma energy and colour can be far off if the moments are false.", "The lowest plasmon is taken as the first energy at which ε₁ rises through zero with an ε₂ under 2, or under 5 if that zero is sharp. The strongest peak of energy loss can lie far higher. Over 8 eV ε₁ often grazes zero, so the plasmon can be many eV wide, and another zero could have counted. Its energy hasn't been tested against measurement.", "The remaining notes are on the crystal's structure and ground state.", "r²SCAN puts the magnetic metals Cr, Fe and Co too low in energy beside many of their compounds, so one that has been made can seem unstable, most of all where that element is among its competing phases.", "r²SCAN can give a metal moments that are too large, or that the real one lacks, and can choose the wrong order."], "structure": {"origin_choice": 2, "cell": {"a": 3.948, "c": 6.004}, "sites": [["Co", "2a", 0.75, 0.25, 0], ["Cu", "2c", 0.25, 0.25, 0.2726], ["Sb", "2c", 0.25, 0.25, 0.7136]], "relaxed_in": "r²SCAN", "starting_structure": "a calculated one from the Alexandria database"}, "values": {"unscreened_plasma_energy_of_free_electrons_eV": 4.9, "least_unscreened_plasma_energy_over_polarisations_eV": 4.15, "polarisation_of_plasmon_and_onset": "across c", "lowest_plasmon_eV": 15.66, "interband_onset_eV": null, "reflectance_percent": {"450 nm": 51, "550 nm": 45, "633 nm": 46, "650 nm": 46}, "permittivity_at_633_nm": {"ε1": 2.9, "ε2": 15}, "dip_in_reflectance": {"wavelength_nm": 570, "reflectance_percent": 44}, "interband_ε2": {"0.5 eV": 33, "0.75 eV": 29, "1 eV": 31, "1.25 eV": 19, "1.5 eV": 18, "2 eV": 15, "3 eV": 14, "5 eV": 11}, "colour_CIELAB": {"L*": 73, "a*": 1, "b*": -5, "C*": 5}, "sunlight_absorbed_by_an_opaque_piece_percent": 45, "daylight_through_a_10_nm_film_percent": 28, "width_of_hyperbolic_range_eV": 0.0, "absorption_of_a_small_sphere_in_water_um2_per_um3": {"400 to 700 nm": 14, "700 to 1350 nm": 6.9}, "mean_interband_ε2_from_800_to_2500_nm": 25}, "ground_state": {"method": "r²SCAN", "program": "dft", "energy_above_hull_meV_per_atom": 126, "magnetic_order": "ferromagnetic"}, "notes_on_the_results": {"notes": ["The free electrons' plasma energy is 4.90 eV (5.2 across c and 4.1 along c). The plasmon is given for light polarised across c, where the crystal conducts best. That polarisation's ε₁ first rises through zero at 1.78 eV, but with an ε₂ of 14 that is too damped to count as a plasmon. The lowest zero that is sharp, or has little loss, is the plasmon at 15.66 eV.", "Up to 8 eV, the mean ε₂ of the transitions between bands has a local peak of 19 at 2.5 eV. For light polarised across c, the ε₂ of the transitions between bands is already over 1 at 0.3 eV, the lowest energy that is looked at, so no onset is given. A clear window, in which it stays under 1 just above the plasmon, is looked for only where the plasmon lies under 5 eV.", "At 633 nm, depending on the polarisation, it reflects 45% across c and 48% along c, a contrast of 3 points.", "The absorption of a small sphere of it in water has no strong, clear peak between 0.5 and 5 eV, but rises to 48 μm² per μm³ by 5 eV. The sphere's plasmon needs ε₁ near −3.5 and a small ε₂.", "From 2.64 eV to 3.32 eV, ε₁ is negative for one polarisation and positive for another, and that is the widest of several such stretches. But to count as hyperbolic it has to be larger in size than ε₂ in both, and no such range is 0.05 eV wide. Within that stretch it comes nearest at 2.95 eV, where ε is −3.0 + 15i across c and 3.1 + 15i along c."]}, "run_times": {"this_property": ["r²SCAN single point with independent-particle optics (6 atoms, 1,024 k-points, 93 bands, k·p interpolation between the k-points, spin-polarised): 2.7 min on 4 vCPUs (AMD EPYC)."]}}